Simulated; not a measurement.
{"material": "amorphous Sm₀.₈Nb₀.₂O₁.₇ on GaN", "family": "amorphous insulators on GaN and silicon carbide", "design": {"channel": "GaN", "host": "Sm", "guest": "Nb", "share": 0.2, "nitrogen": 0}, "what": "one cell of amorphous Sm₀.₈Nb₀.₂O₁.₇", "formula": "Nb7Sm29O61", "method": "Quenched from the melt with the learned potential PET-MAD, which also gave the vibrations, and relaxed with its cell in r²SCAN (our DFT code). The gap with vibrations is from one snapshot, so its difference from the gap at rest is noisy. A gap is at Γ. It passes over one filled level for every 20 anions, and up to as many empty ones that are spread over fewer than ten atoms. The optical permittivity is from r²SCAN in VASP.", "check_against_measurements": {"summary": "Barriers for holes were compared with 18 photoemission values from three groups, mostly of simple oxides on GaN. A change of insulator within one group's values was 0.63 eV off, against 1.03 eV for predicting no change, but among the metal oxides alone it was hardly better than predicting no change. Barriers for electrons failed the same check (1.6 eV off, no better than no change), and oxynitrides, the interface's own dipole and the other properties are unchecked.", "properties": {"barrier for holes": {"bar": "missed, with an error in a change of 0.63 eV, where 0.5 was allowed and predicting no change gives 1.03", "least_change_taken_as_resolved": "0.65 eV"}}, "failed": {"barrier for electrons": "an error in a change of 1.63 eV, against a bar of 0.50 and 1.60 for predicting no change"}}, "known_limit": "Against 12 measured cases on GaN and SiC, ten of this method's conduction edges were within about 0.8 eV, as often high as low. MgO's was about 3 eV too low, and that of an oxide of Al and Ti 1.5 eV too high. So a change in the barrier for electrons between insulators was no better than predicting none. Where our DFT code holds a lanthanide's 4f shell in the core, it uses pslibrary's PAW files with an added f projector. That projector was set by agreement with VASP, so a repeat in VASP isn't wholly independent.", "caveats": ["The learned potential treated Sm as Y. DFT has Sm with its 4f shell in the core, so the edges leave out any 4f levels.", "By our own rule, a cell is partly crystallised if its cations' strongest Bragg peak is over half a perfect crystal's. Glassy ones have 0.15 to 0.4 of it, and some lie between.", "The hybrid's gaps of these glasses can miss those of real films by about 2 eV either way. Silica's is 9.9 eV against a measured 8.9 (Afanas'ev and Stesmans, 2000), and MgO's barriers on GaN are 2.3 eV for holes and 0.1 for electrons, against a measured 1.2 and 2.8 (Supardan and colleagues, 2019)."], "quench_ps": 14.1, "partly_crystallised": false, "density_g_cm3": 6.614, "optical_permittivity_zz": 4.109, "gap_ev": {"r2scan": 3.792, "hse06": 4.826, "dielectric_dependent_pbe0": 5.526, "dielectric_dependent_pbe0_with_vibrations": 5.469}, "cations": {"Nb": {"anions_around": 5.571, "median_bond_angstrom": 1.961}, "Sm": {"anions_around": 6.552, "median_bond_angstrom": 2.364}}, "largest_force_left_ev_angstrom": 0.04, "structure_from_learned_potential": {"lattice_angstrom": [[11.279, 0.0, 0.0], [0.0, 11.279, 0.0], [0.0, 0.0, 11.279]], "sites_fractional": [["O", 0.1376, 0.7401, 0.5215], ["Sm", 0.073, 0.8417, 0.8944], ["O", 0.1289, 0.4066, 0.1918], ["O", 0.5649, 0.2255, 0.7285], ["Sm", 0.4249, 0.5404, 0.1312], ["Sm", 0.019, 0.0728, 0.239], ["O", 0.609, 0.4053, 0.8835], ["Sm", 0.8526, 0.8143, 0.1159], ["O", 0.8466, 0.1252, 0.6233], ["O", 0.274, 0.2049, 0.8911], ["Sm", 0.4283, 0.2993, 0.8999], ["O", 0.1316, 0.167, 0.3813], ["O", 0.04, 0.1786, 0.8378], ["O", 0.5609, 0.6443, 0.3291], ["O", 0.3689, 0.4415, 0.7646], ["Sm", 0.745, 0.364, 0.0649], ["Sm", 0.6671, 0.8433, 0.8573], ["Sm", 0.8029, 0.4991, 0.5609], ["O", 0.3259, 0.417, 0.018], ["Sm", 0.9962, 0.5436, 0.1693], ["O", 0.7259, 0.2038, 0.2003], ["O", 0.3831, 0.8334, 0.4315], ["Sm", 0.1504, 0.2892, 0.0302], ["Nb", 0.0481, 0.6451, 0.6312], ["O", 0.6882, 0.9257, 0.6879], ["O", 0.6183, 0.5135, 0.6105], ["O", 0.2494, 0.1831, 0.1686], ["O", 0.7996, 0.56, 0.0762], ["O", 0.1738, 0.5519, 0.7052], ["Sm", 0.5275, 0.4739, 0.4398], ["Sm", 0.4908, 0.8873, 0.5866], ["O", 0.3857, 0.1298, 0.3551], ["Nb", 0.3894, 0.0989, 0.1908], ["O", 0.0294, 0.9385, 0.0624], ["O", 0.9968, 0.7315, 0.7579], ["O", 0.3778, 0.5666, 0.5495], ["O", 0.2318, 0.9299, 0.8302], ["O", 0.4778, 0.1843, 0.0718], ["O", 0.9237, 0.9477, 0.7986], ["Sm", 0.507, 0.1739, 0.5349], ["Sm", 0.0076, 0.1999, 0.5236], ["Sm", 0.5377, 0.5801, 0.7744], ["Nb", 0.2795, 0.4337, 0.6052], ["O", 0.4927, 0.7781, 0.7513], ["O", 0.3711, 0.0409, 0.6074], ["O", 0.6605, 0.7514, 0.1592], ["Sm", 0.3788, 0.8289, 0.9067], ["O", 0.86, 0.6705, 0.2683], ["Sm", 0.9799, 0.7867, 0.3877], ["Sm", 0.1849, 0.811, 0.1577], ["O", 0.3448, 0.7045, 0.2079], ["O", 0.5646, 0.0032, 0.2249], ["O", 0.3832, 0.3291, 0.5197], ["O", 0.5296, 0.935, 0.9555], ["O", 0.642, 0.2754, 0.4243], ["O", 0.3718, 0.4717, 0.3072], ["O", 0.7353, 0.1837, 0.9236], ["Sm", 0.206, 0.1005, 0.7457], ["Nb", 0.7027, 0.2946, 0.7957], ["O", 0.9922, 0.189, 0.0898], ["O", 0.7747, 0.9423, 0.9952], ["O", 0.5969, 0.0088, 0.4817], ["Nb", 0.7034, 0.6008, 0.2307], ["O", 0.4297, 0.6316, 0.9411], ["O", 0.2159, 0.7334, 0.9747], ["O", 0.0793, 0.4532, 0.9323], ["O", 0.8654, 0.3951, 0.2166], ["Nb", 0.8452, 0.9692, 0.6513], ["Sm", 0.2479, 0.551, 0.8937], ["O", 0.7212, 0.4888, 0.3744], ["O", 0.8809, 0.1584, 0.3677], ["O", 0.8702, 0.9323, 0.2647], ["O", 0.9795, 0.699, 0.0196], ["O", 0.1792, 0.4734, 0.4707], ["Sm", 0.7249, 0.0391, 0.3446], ["O", 0.8728, 0.902, 0.5059], ["Sm", 0.6334, 0.0643, 0.055], ["O", 0.3423, 0.9426, 0.1549], ["Sm", 0.4898, 0.8202, 0.2617], ["O", 0.1031, 0.042, 0.5885], ["O", 0.8439, 0.3866, 0.8988], ["O", 0.8064, 0.3352, 0.6794], ["O", 0.9245, 0.6459, 0.5149], ["Sm", 0.9186, 0.0858, 0.9502], ["Sm", 0.2725, 0.6434, 0.3956], ["Sm", 0.0074, 0.3576, 0.778], ["Sm", 0.877, 0.5853, 0.891], ["O", 0.1231, 0.9188, 0.3152], ["Nb", 0.793, 0.3108, 0.3412], ["O", 0.7109, 0.6602, 0.8362], ["O", 0.9372, 0.5219, 0.7038], ["O", 0.1544, 0.3035, 0.6441], ["O", 0.9016, 0.3608, 0.461], ["Sm", 0.235, 0.0023, 0.4545], ["O", 0.1054, 0.6744, 0.2704], ["Sm", 0.2352, 0.3311, 0.3269], ["O", 0.6062, 0.4734, 0.1584]]}, "structure_after_r2scan": {"lattice_angstrom": [[11.354, 0.158, 0.063], [0.158, 11.558, -0.03], [0.063, -0.03, 11.457]], "sites_fractional": [["O", 0.1416, 0.7415, 0.5297], ["Sm", 0.0646, 0.8456, 0.8838], ["O", 0.1316, 0.4063, 0.2209], ["O", 0.5688, 0.2338, 0.732], ["Sm", 0.4354, 0.5416, 0.135], ["Sm", 0.0215, 0.0825, 0.2249], ["O", 0.5989, 0.4091, 0.9039], ["Sm", 0.8505, 0.826, 0.1212], ["O", 0.8202, 0.0698, 0.5421], ["O", 0.2348, 0.2548, 0.8684], ["Sm", 0.4289, 0.2987, 0.8944], ["O", 0.1194, 0.1677, 0.3906], ["O", 0.015, 0.1636, 0.7728], ["O", 0.5649, 0.6418, 0.3281], ["O", 0.383, 0.4487, 0.7695], ["Sm", 0.747, 0.3684, 0.0503], ["Sm", 0.6718, 0.8573, 0.8617], ["Sm", 0.8241, 0.4808, 0.5603], ["O", 0.3304, 0.4216, 0.0238], ["Sm", 0.0011, 0.547, 0.1648], ["O", 0.7255, 0.215, 0.1908], ["O", 0.3752, 0.8298, 0.4311], ["Sm", 0.1627, 0.3005, 0.058], ["Nb", 0.0704, 0.6229, 0.6191], ["O", 0.6563, 0.9387, 0.6856], ["O", 0.6585, 0.4569, 0.6754], ["O", 0.2228, 0.1484, 0.1718], ["O", 0.7973, 0.5641, 0.0764], ["O", 0.1836, 0.5342, 0.7231], ["Sm", 0.5304, 0.4586, 0.4195], ["Sm", 0.4787, 0.8823, 0.5895], ["O", 0.374, 0.1491, 0.3532], ["Nb", 0.3817, 0.0988, 0.1961], ["O", 0.0217, 0.9454, 0.0581], ["O", 0.0191, 0.7095, 0.7519], ["O", 0.4053, 0.5605, 0.5546], ["O", 0.2295, 0.942, 0.8387], ["O", 0.4461, 0.1873, 0.0704], ["O", 0.8829, 0.9324, 0.7858], ["Sm", 0.5139, 0.1713, 0.5437], ["Sm", 0.9806, 0.1838, 0.5402], ["Sm", 0.5457, 0.5831, 0.7948], ["Nb", 0.302, 0.4407, 0.6205], ["O", 0.4913, 0.7794, 0.7614], ["O", 0.3694, 0.0462, 0.6078], ["O", 0.661, 0.749, 0.1599], ["Sm", 0.3795, 0.8359, 0.9154], ["O", 0.8595, 0.6701, 0.2715], ["Sm", 0.9783, 0.7848, 0.3951], ["Sm", 0.1831, 0.8162, 0.158], ["O", 0.3519, 0.7091, 0.2067], ["O", 0.5521, 0.0231, 0.2214], ["O", 0.3965, 0.3336, 0.522], ["O", 0.5267, 0.9491, 0.9595], ["O", 0.6502, 0.2693, 0.4175], ["O", 0.3686, 0.4721, 0.3118], ["O", 0.7292, 0.2012, 0.9137], ["Sm", 0.2098, 0.1023, 0.7347], ["Nb", 0.7058, 0.323, 0.7734], ["O", 0.9907, 0.2027, 0.0595], ["O", 0.7716, 0.9594, 0.0026], ["O", 0.5802, 0.9951, 0.4675], ["Nb", 0.7097, 0.6023, 0.2308], ["O", 0.43, 0.6366, 0.9513], ["O", 0.2103, 0.7419, 0.972], ["O", 0.0709, 0.4672, 0.9649], ["O", 0.8705, 0.3986, 0.2085], ["Nb", 0.8125, 0.9424, 0.6361], ["Sm", 0.2454, 0.5587, 0.9076], ["O", 0.7306, 0.4875, 0.379], ["O", 0.8829, 0.1689, 0.3469], ["O", 0.8655, 0.9328, 0.282], ["O", 0.9766, 0.7092, 0.017], ["O", 0.1861, 0.5035, 0.5026], ["Sm", 0.7189, 0.0574, 0.3443], ["O", 0.8389, 0.8195, 0.5423], ["Sm", 0.6281, 0.0891, 0.0508], ["O", 0.3427, 0.9419, 0.1708], ["Sm", 0.4954, 0.829, 0.266], ["O", 0.1036, 0.029, 0.5861], ["O", 0.84, 0.3955, 0.8727], ["O", 0.8277, 0.2918, 0.6662], ["O", 0.9542, 0.6157, 0.5042], ["Sm", 0.9077, 0.0985, 0.9251], ["Sm", 0.2823, 0.6501, 0.3968], ["Sm", 0.047, 0.3537, 0.7896], ["Sm", 0.8892, 0.5895, 0.8818], ["O", 0.1126, 0.9209, 0.3149], ["Nb", 0.7996, 0.3166, 0.3281], ["O", 0.7168, 0.672, 0.8394], ["O", 0.9596, 0.5033, 0.698], ["O", 0.1843, 0.3098, 0.6279], ["O", 0.9145, 0.3534, 0.4461], ["Sm", 0.2311, 0.0062, 0.4443], ["O", 0.1096, 0.6779, 0.2718], ["Sm", 0.2218, 0.3327, 0.3729], ["O", 0.6151, 0.4684, 0.1781]]}, "run_times": ["r²SCAN and HSE06 on the channel's crystal in our DFT code (4 atoms): 11 s on 16 vCPUs (Intel Xeon).", "melt, quench and vibrations of the glass with PET-MAD, 6 runs (97 atoms): 1,228 to 1,365 s each on 4 vCPUs (AMD EPYC).", "r²SCAN relaxation of the glass in our DFT code, 6 runs (97 atoms): 435 to 869 s each on 16 vCPUs (Intel Xeon).", "levels of the glass in our DFT code, once with HSE06 and twice with dielectric-dependent PBE0, 6 runs (97 atoms): 341 to 503 s each on 16 vCPUs (Intel Xeon).", "melt and quench of the insulator on the channel with PET-MAD, 10 runs (274 atoms): 863 to 1,478 s each on 16 vCPUs (AMD EPYC).", "r²SCAN relaxation of the stack in our DFT code, 10 runs (364 atoms): 474 to 1,004 s each on 16 vCPUs (Intel Xeon)."]}